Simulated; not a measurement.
{"formula": "Ca2RuIrSi2", "space_group": "P-4m2", "property": "Mössbauer parameters", "of": {"nucleus": "193Ir"}, "method": {"name": "r²SCAN", "program": "dft", "known_error": "These runs use's own PAW data, which differ from the ground state's."}, "notes": ["Spin–orbit coupling is left out, which can move the gradients at and beside Ir. In our tests it moved some heavy elements' by next to nothing, and Bi's in Bi₂Se₃ by over half."], "structure": {"cell": {"a": 4.187, "c": 6.781}, "sites": [["Ca", "2g", 0, 0.5, 0.3257], ["Ru", "1a", 0, 0, 0], ["Ir", "1b", 0.5, 0.5, 0], ["Si", "2g", 0, 0.5, 0.8239]], "relaxed_in": "r²SCAN", "starting_structure": "a guess, made by putting other elements into another crystal's structure, and relaxing or resizing it with learned potentials"}, "values": {"sites": {"Ir": {"isomer_shift_mm_per_s": 0.23, "quadrupole_splitting_mm_per_s": 3.25, "Vzz_1e21_V_per_m2": 21.1, "asymmetry": 0, "Vzz_axis": "along c"}}}, "ground_state": {"method": "r²SCAN", "program": "dft", "energy_above_hull_meV_per_atom": 0, "magnetic_order": "none"}, "notes_on_the_results": {"notes": ["The parameters are for atoms at rest. Velocities are for the γ ray of 73 keV. The splitting has the sign of eQVzz, for the ground level's tabulated quadrupole moment Q of +751 mb (Stone, IAEA, INDC(NDS)-0833, 2021).", "By Löwdin's projections in the DFT code, Ir's d orbitals hold 8.14 electrons, and dxy + dx²−y² − (dxz + dyz)/2 − dz² is −0.21, with z along the axis of Vzz. These counts move charge from anions to cations, so they compare only between sites with like neighbours, and to about 0.03 electron. A positive imbalance makes Vzz more positive, but uneven p orbitals, which aren't counted, often outweigh it.", "The isomer shift is against Ir metal, from the density at the nucleus by a straight line that is fitted to the measured shifts of 7 sites. So few sites make the known error itself unsure, and five of them are complex ions, which we calculated in salts of our own choice."]}, "run_times": {"this_property": ["r²SCAN single point with electric field gradients (6 atoms, 3,200 k-points): 1.9 min on 4 vCPUs (Intel Xeon).", "r²SCAN single point with electric field gradients on a coarser k-mesh as a check (6 atoms, 1,536 k-points): 67 s on 4 vCPUs (Intel Xeon).", "r²SCAN single point (6 atoms, 720 k-points): 20 s on 4 vCPUs (AMD EPYC).", "Together these used 14 vCPU-minutes."]}}